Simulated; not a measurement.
{"formula": "Rb4LiPu3O12", "space_group": "Fmm2", "property": "relaxed structure and formation energy", "method": {"name": "r²SCAN", "program": "dft", "known_error": "On compounds of Pa to Cm in our tests, with or without rVV10, it missed over 50 measured formation enthalpies by 0.07 to 0.08 eV per atom and 147 volumes by 2.2% on average."}, "notes": ["A learned potential took the relaxation's first steps, and DFT finished it. No distortion of lower symmetry was looked for, except any that an order of spins or orbitals brings, so the crystal may be unstable against one.", "The values with spin–orbit coupling rest on a further run, with no atom moved and the spins started along c. All the others leave it out. With Pa to Cm we haven't tested the coupling's effect on the formation energy against measurement, and it can differ much between functionals and between programs.", "The hull is built from a list of measured and predicted phases of these elements, in the same method. Most of those were relaxed by a learned potential and then loosely by DFT, which in a few left the potential's cell as it was.", "In our tests the cohesive energies of Th to Cm missed by up to 1 eV per atom.", "The density takes Pu's mass number as 244.", "A label such as Rb1 counts that element's sites, in the structure's order.", "The formation energy is relative to bcc Rb, bcc Li, distorted δ-Pu (not its usual form, antiferromagnetic in r²SCAN, unlike the real metal) and O₂ molecules.", "A partly filled 5f shell has several states in r²SCAN, and a calculation can end in one that is up to 0.1 eV per atom above the lowest, with another gap and another ranking of the magnetic orders. An order of the 5f electrons can distort a crystal far more here than it really does: in our tests it strained a cubic one by 3.5%.", "The moments on plutonium are the spins alone, without the orbital moment, which opposes the spin and is usually as large or larger. The real moments on plutonium, and their order, may be quite different, or they may vanish.", "Plutonium has no stable isotope, so this crystal is radioactive.", "Whether the band gap is direct is left open, since the calculated cell, of 40 atoms, is nearly 8 copies of a smaller one, whose bands it folds together. r²SCAN puts the filled 5f levels of plutonium too high and the empty ones too low, so the real gap may be much wider than r²SCAN's, as it was by 1.5 to 2 eV in our tests of three dioxides.", "With spin–orbit coupling a gap in r²SCAN is usually too narrow, so it needn't be nearer the real one than the gap without.", "r²SCAN can choose the wrong magnetic order, or give one to a crystal that really has none."], "caution": "Some of these results are doubtful; see the notes after them.", "values": {"formation_energy_eV_per_atom": -2.474, "energy_above_hull_meV_per_atom": 0, "cohesive_energy_eV_per_atom": 4.89, "band_gap_eV": 0.59, "density_g_per_cm3": 6.63, "volume_Å3_per_atom": 15.94, "magnetic_order": "antiferromagnetic", "kind_of_order_is_decided_in_this_method": false, "net_moment_μB_per_formula_unit": 0.0, "formation_energy_with_spin_orbit_eV_per_atom": -2.546, "band_gap_with_spin_orbit_eV": 0.41, "dimensions_of_bonding": 3, "is_polar": true, "nearest_neighbours_Å": {"Pu–O": 1.83, "Li–O": 2.02, "Rb–O": 2.96}, "neighbours": {"Rb1 and Rb2": "12 O at 2.96 to 3.11 Å [RbO₁₂ cuboctahedron]", "Li": "4 O (2 at 2.02 and 2 at 2.47 Å, the nearest two 108° apart) [LiO₄, with angles of 97, 108 and 156°; 2 more O at 2.95 Å]", "Pu1": "6 O (2 at 1.87, 2 at 2.08 and 2 at 2.09 Å) [PuO₆ octahedron, uneven bonds]", "Pu2": "6 O (2 at 1.83 to 1.87 and 4 at 2.14 to 2.23 Å, the nearest two 179° apart) [PuO₆ octahedron, uneven bonds]", "O1, O2 and O3": "2 Pu at 2.08 to 2.23 Å (179 to 180° apart) and 4 Rb at 3.03 to 3.06 Å", "O4": "1 Pu at 1.87 Å, 1 Li at 2.02 Å and 4 Rb (2 at 3.10 and 2 at 3.11 Å)", "O5": "1 Pu at 1.83 Å and 4 Rb (2 at 2.96 and 2 at 3.06 Å)", "O6": "1 Pu at 1.87 Å, 1 Li at 2.47 Å and 4 Rb (1 at 3.02, 2 at 3.06 and 1 at 3.11 Å)"}, "shortest_distances_of_other_pairs_Å": {"Rb–Li": 3.42, "Rb–Pu": 3.72, "Li–Pu": 3.88}, "lowest_mixture_of_other_formulas": [{"formula": "Rb2PuO4", "space_group": "I4/mmm", "share_of_atoms": 0.42, "formation_energy_eV_per_atom": -2.46, "structure_is_from": "the Materials Project"}, {"formula": "RbPuO4", "space_group": "P2_1/c", "share_of_atoms": 0.24, "formation_energy_eV_per_atom": -2.411, "structure_is_by_analogy": true}, {"formula": "Rb2Pu2O7", "space_group": "P-1", "share_of_atoms": 0.22, "formation_energy_eV_per_atom": -2.613, "structure_is_by_analogy": true}, {"formula": "Li5PuO6", "space_group": "C2/m", "share_of_atoms": 0.12, "formation_energy_eV_per_atom": -2.358, "structure_is_from": "Alexandria"}], "energy_above_that_mixture_meV_per_atom": -4}, "structure": {"cell": {"a": 8.575, "b": 12.181, "c": 12.207}, "sites": [["Rb", "8b", 0.25, 0.25, 0], ["Rb", "8d", 0.2405, 0, 0.2404], ["Li", "4a", 0, 0, 0.9529], ["Pu", "4a", 0, 0, 0.4963], ["Pu", "8c", 0, 0.2456, 0.7505], ["O", "8b", 0.25, 0.25, 0.2511], ["O", "8c", 0, 0.1198, 0.6183], ["O", "8c", 0, 0.1225, 0.3773], ["O", "8c", 0, 0.1343, 0.8562], ["O", "8c", 0, 0.1466, 0.1457], ["O", "8d", 0.2179, 0, 0.4951]], "relaxed_in": "r²SCAN", "before_relaxation": {"source": "a calculated one from the Alexandria database", "space_group": "Im-3m", "cell": {"a": 8.654}, "sites": [["Rb", "8c", 0.25, 0.25, 0.25], ["Li", "2a", 0, 0, 0], ["Pu", "6b", 0, 0.5, 0.5], ["O", "12d", 0.25, 0, 0.5], ["O", "12e", 0.2815, 0, 0]]}}, "notes_on_the_results": {"notes": ["The lowest orders lie so close that the rougher and the final runs rank them differently, so the kind of order isn't decided.", "The crystal's relaxation began in space group Im-3m with 20 atoms in the primitive cell, and didn't keep that symmetry.", "Through its 4 O, Li shares corners with 4 Pu. Through its 6 O, Pu1 shares corners with 2 Li and 4 Pu (Pu–O–Pu 179 to 180°). Through its 6 O, Pu2 shares corners with 1 Li and 4 Pu (Pu–O–Pu 179 to 180°). That count leaves out Rb.", "Another structure of this formula, one from Alexandria in space group Im-3m, lies 1 meV per atom above the crystal, which counts as a tie, and has nearly the same volume.", "Against the structure on which the magnetic orders were first compared, the lowest one's relaxation shifts atoms by up to 0.52 Å.", "Spin–orbit coupling changes the gap by at most a third, and on average narrows the direct gaps by under a third of the least one, so the bands are taken not to be inverted by it. Its band edges weren't searched for again with spin–orbit coupling, so its gap with that may be too wide.", "A run with spin–orbit coupling can settle in several states, so it was started both afresh and from the saved density of a run without the coupling. The start from the density gives the values with the coupling, since it ended 11 meV per Pu atom below the fresh start, which had a gap of 0.37 eV. A further start, from very small moments on Pu, ended no lower. These starts can't rule out a still lower state. Each run that read the density was on the DFT code, and its time includes a repeat of the run that saved it."]}, "run_times": {"relaxation_and_ground_state": ["The learned potential PET-OMat, first guess at the structure, which DFT may not use (20 atoms): 8 s on 4 vCPUs (AMD EPYC).", "r²SCAN single point, 13 runs (20 atoms): from 14 s (4×4×4 k-mesh, light settings) to 2.5 min (32 k-points, spin-polarised, light settings) on 4 vCPUs (AMD EPYC), summing to 11 min.", "r²SCAN single point, 22 runs (spin-polarised): from 19 s (20 atoms, 256 k-points) to 6.5 min (40 atoms, 128 k-points) on 16 vCPUs, summing to 39 min.", "r²SCAN relaxation, 7 runs (spin-polarised): from 28 s (20 atoms, 5×5×5 k-mesh, 2 steps) to 16 min (40 atoms, 75 k-points, 18 steps) on 16 vCPUs (AMD EPYC), summing to 40 min.", "r²SCAN single point with band energies, 3 runs (40 atoms, spin-polarised): from 2.0 min (18 k-points, bands at 11 k-points) to 6.4 min (128 k-points, bands at 82 k-points) on 16 vCPUs, summing to 12 min.", "r²SCAN+SOC single point with band energies, 3 runs (40 atoms, 18 k-points, bands at 11 k-points): 11 to 18 min each on 16 vCPUs, summing to 43 min.", "Together these used 36 vCPU-hours."]}}